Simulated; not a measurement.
{"formula": "Mg2CdSe3", "space_group": "Cc", "property": "point defect", "of": {"defect": "Cd vacancy"}, "method": {"name": "HSE06 supercell at one k-point, with the atoms held where r²SCAN+rVV10 left them after a search in PBEsol, and corrected for its size", "program": "VASP 6.6.1, with our DFT code for the band gap and the permittivities, and pydefect 0.10.1 for the correction", "known_error": "This sort of defect wasn't checked systematically, but donors' levels deeper than 0.1 eV were 0.3 eV from measured ones on average, and anion vacancies' 0.5 eV; it binds localised holes less deeply than our study in r²SCAN, by up to 2 eV in the widest gaps."}, "notes": ["Charges from +4 to −2 were calculated, in a supercell of 48 atoms whose images lie 11.2 Å apart. There, at one mean-value k-point, away from Γ, VASP relaxed 54 defect structures with PBEsol, and then, with r²SCAN+rVV10, the best at each charge that the defect held. A relaxation stops, often at its first step in the second functional, once it is predicted to gain under 4 meV more in the first or 8 meV in the second, and that gain is counted. One that runs out of steps may have up to 50 meV left. The size correction (after Kumagai and Oba) uses a static permittivity of 7.5.", "VASP then ran HSE06 on six of the defect's structures and on the perfect cell, with the atoms held. Those are the states that were stable in r²SCAN or might become so, and the hybrid hasn't tested any other charge. The valence-band top is the perfect cell's highest level, moved by r²SCAN's step from its k-point to the true top, and the gap of 2.9 eV is HSE06's by our DFT code.", "The remaining notes are on the crystal's structure and ground state.", "The gap in r²SCAN+rVV10 is typically 20 to 30% too narrow, by our tests."], "caution": "Some of these results are doubtful; see the notes after them.", "values": {"host_band_gap_eV": 2.88, "stable_charges": [2, 0, -1, -2], "further_charges_may_be_stable": true, "transition_levels": [{"charges": "+2/0", "above_valence_band_eV": 0.95, "below_conduction_band_eV": 1.94}, {"charges": "0/-1", "above_valence_band_eV": 1.11, "below_conduction_band_eV": 1.77}, {"charges": "-1/-2", "above_valence_band_eV": 1.33, "below_conduction_band_eV": 1.55}]}, "structure": {"cell": {"a": 7.327, "b": 12.691, "c": 7.33, "beta": 109.48}, "sites": [["Mg", "4a", 0, 0.0828, 0], ["Mg", "4a", 0.0017, 0.2488, 0.5], ["Cd", "4a", 0.0019, 0.415, 0.001], ["Se", "4a", 0.3707, 0.0874, 0.1184], ["Se", "4a", 0.373, 0.2552, 0.6287], ["Se", "4a", 0.385, 0.4168, 0.129]], "relaxed_in": "r²SCAN+rVV10", "starting_structure": "a calculated one from the Alexandria database"}, "ground_state": {"method": "r²SCAN+rVV10", "program": "our DFT code", "energy_above_hull_meV_per_atom": 17, "magnetic_order": "none"}, "notes_on_the_results": {"notes": ["As the Fermi level rises through the gap, the defect's charge goes from +2 to 0, then −1, then −2. (+2/0) lies 0.95 eV above the valence-band top and 1.94 eV below the conduction-band bottom. It takes more than one electron at once, and there the charge +1 lies at most 0.95 eV higher (which is what a free hole adds to the charge of 0), so the size of any negative U isn't known. (0/−1) lies 1.11 eV above the valence-band top and 1.77 eV below the conduction-band bottom. (−1/−2) lies 1.33 eV above the valence-band top and 1.55 eV below the conduction-band bottom.", "Counting from the valence-band top, the study from r²SCAN+rVV10's energies, in the same gap, has (+2/−1) unsettled at 0.70 eV; (−1/−2) at 1.81 eV. That study's energy at a charge of −1 isn't plain r²SCAN's, whose self-interaction tends to spread a carrier. The trapped hole's energy is taken from its orbital, as calculated in the same structure without that carrier.", "At a charge of −2, its 4 nearest Se (at first 2.65 Å away) move about 0.2 Å inwards. At a charge of −1, with one unpaired electron and 72% of the atoms' spin on one Se, its 4 nearest Se (at first 2.65 Å away) move by up to 0.2 Å outwards and 0.2 Å inwards. At a charge of 0, one Se atom nearby moves 1.0 Å towards the site, and then has 1 Se at 2.43 Å and 2 Mg at 2.66 Å, while one other Se atom moves 0.9 Å. At a charge of +2, one Se atom nearby moves 3.3 Å, into the empty site, and then has 3 Se at 2.56 to 2.61 Å.", "With self-interaction taken out, the study in r²SCAN traps a hole 1.81 eV from the valence-band top, at a charge of −1. Methods can differ by half an eV or more on such a carrier, even on one structure.", "At a charge of 0 at least one starting structure didn't settle, or rearranged the whole cell, and is left out. At a charge of 0 or above, the vacancy's holes can bond the anions around it in many ways. So further starting structures brought those anions together, or moved one towards the empty site. The most promising new structures, if any, were also relaxed in r²SCAN+rVV10, and count where it finds them clearly lower. A still lower one isn't ruled out.", "At a charge of +2 it has in effect become Se on Cd's site beside a vacancy of Se. No barrier to that change was calculated, so a plain vacancy may persist, with other levels. Only the nearest neighbours are listed, so longer bonds may be left out.", "The charge −1 is stable by only 0.11 eV, which is within this method's error, so it may not be stable at all. HSE06 often makes so wide a gap too narrow, by a few tenths of an eV or, in the widest, by over 2 eV, so levels may lie further from one edge or both than is given, and one just inside the true gap may be missed."]}, "run_times": {"this_property": ["Our DFT code, r²SCAN single point, 2 runs (12 atoms): 19 s (36 k-points) and 56 s (5×5×5 k-mesh) on 4 vCPUs (Intel Xeon).", "Our DFT code, r²SCAN single point with band energies, 2 runs (12 atoms, 36 k-points): 28 s (bands at 13 k-points) and 73 s (bands at 78 k-points) on 4 vCPUs (Intel Xeon).", "Our DFT code, HSE06 single point with band energies (12 atoms, 36 k-points, bands at 1 k-point): 2.1 min on 16 vCPUs (AMD EPYC).", "Our DFT code, r²SCAN single point with band energies (12 atoms, 4×4×4 k-mesh, bands at 4 k-points): 20 s on 4 vCPUs (AMD EPYC).", "Our DFT code, r²SCAN DFPT Γ-point phonons, permittivity and Born charges with their ground state (12 atoms, 60 k-points, further k-points of its own for the field's response): 1.8 min on 16 vCPUs (AMD EPYC).", "pydefect, finite-size charge corrections, 60 runs: 2 to 4 s each on 4 vCPUs (AMD EPYC), summing to 2.5 min.", "Its runs, timed or not, include those on the perfect crystal, and the semilocal search for the defect's structures."]}}